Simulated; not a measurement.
{"step": "cyclo[C(CHC)CHCCHCHCH]* + O* → cyclo[C(CHC)CCCHCHCH]* + OH*", "face": "Ru(10-11)", "about": "Part of a network of reactions for the thermal atomic layer deposition of Ru on itself. The slab was cut from the crystal at rev-vdW-DF2's lattice (a = 2.711, c = 4.276 Å), and is 6.5 Å thick, with its lowest 50% of atoms held. In rev-vdW-DF2 its surface energy is 10% above that of the lowest face that was tried, (0001). In rev-vdW-DF2's tests of this slab with Cl, CO and an adatom, a finer k-mesh than the energies' moved an energy of adsorption by up to 0.02 eV (1.0%), a wider cell (where the site was the same) by 0.008 eV (0.4%), and more held layers by 0.09 eV (4.8%), where the percentages are of those energies' mean size.", "method": "Plane-wave PAW DFT in our DFT code. rev-vdW-DF2 made the structures and vibrations, from starts that learned potentials proposed, and r²SCAN+rVV10, optB88-vdW and RPBE are single points on those structures. optB88-vdW is close kin to rev-vdW-DF2, so their agreement shows little, and RPBE has no dispersion, so it binds large fragments too weakly. A star marks what is adsorbed. Each fragment is alone in its cell on a clean face, where a film that grows is crowded and rough. Energies are electronic, with no zero-point energy unless they say so. The slab is Ru56, with its lowest 28 atoms held, in a cell of 0.93 nm² by 25 Å, with a dipole correction. Its k-mesh is 2×2 shifted for structures and 3×3 for energies, which are extrapolated from a Gaussian smearing of 0.2 eV. Each energy had a search for lower electronic states. rev-vdW-DF2's also tested for a magnet, and the other methods have spin only where it found one. Wavenumbers are with the slab held still, so by the reduced mass the stretch of a bond to one of its atoms is too low, by up to about half where that atom is much the lighter. Reactants and products are each at their lowest found, and apart, from runs that aren't among those timed here. Atoms count as bonded within 1.22 times the sum of their covalent radii plus 0.1 Å, and hollows of different stacking aren't told apart.", "search": "The learned potential PET-MAD began 18 scans and 40 guesses with the bonds half made, and refined the lowest, which it also tried at 24 other places. Another learned potential climbed from 32 copies of the lowest tops. DFT tried 4 of the lowest paths, and a lower one may exist. Moves between sites and conformers are taken to be faster than the step. One calculator jumped between all these structures, which is the likely cause of any warning on its trajectory's energy.", "known_errors": ["Against 15 barriers of small molecules on Ru, Rh, Ir and NiAl, derived from measurements (three are those of functionals that match molecular beams, one of them RPBE), the mean absolute error was 0.41 eV (46% of the mean size) in rev-vdW-DF2, 0.50 (55%) in r²SCAN+rVV10, 0.35 (39%) in optB88-vdW and 0.16 (18%) in RPBE. On average rev-vdW-DF2 put the 7 from the gas 0.56 eV (77%) too low, the 5 splittings on the surface 0.29 eV (31%) too low and the 3 recombinations 0.28 eV (22%) too high. In rev-vdW-DF2, 29 differences between them of over 0.2 eV (0.87 on average) were 58% off, and 86% had the right sign. So rev-vdW-DF2 missed our pass mark (0.2 eV and 25%, with differences under 50% off and 85% right in sign). RPBE met it. Trends between faces are barely tested. No measured case had a halogen, a precursor or a large ligand, or was on Mo or a silicide.", "A random 162 steps were searched again on PET-MAD alone, about three times as hard and from another seed. In rev-vdW-DF2 its top was over 0.1 eV lower (about 14% of a typical barrier) in 24, and that much higher in 11. Only 10 of the lower ones were converged saddles that lead to the products, and those were at most 0.5 eV lower.", "As a test of the program alone, VASP made r²SCAN+rVV10 single points on the same structures for 1099 steps of smaller fragments without spin. Its barriers differed from our DFT code's by a mean 0.004 eV (0.6% of their mean size), and by at most 0.03."], "outcome": "The top is a saddle that was converged on DFT's forces, with a negative curvature along its mode. DFT relaxations from its two sides gave the structures before and after it. Those could stop at 0.05 eV/Å, so either may be a shelf and no true minimum.", "top_above_the_reactants_eV": {"rev-vdW-DF2": 1.68, "r²SCAN+rVV10": 1.76, "optB88-vdW": 1.68, "RPBE": 1.71, "range": "0.08 eV, 5% of their mean size (0.08 eV without RPBE)"}, "reaction_energy_eV": {"rev-vdW-DF2": 0.41, "r²SCAN+rVV10": 0.35, "optB88-vdW": 0.4, "RPBE": 0.43, "range": "0.08 eV, 20% of their mean size (0.06 eV without RPBE)", "signs": "agree"}, "rates": {"about": "By transition-state theory, at kT/h over the highest in free energy of the top and the two sides, with no tunnelling, diffusion or count of equivalent paths. Where two fragments meet, a constant is per site, and is to be multiplied by both coverages. The adsorbate's atoms vibrate harmonically on a rigid slab, with imaginary modes and those under 50 cm⁻¹ raised to that, which understates the entropy of what is loosely bound.", "°C": [200, 300, 400], "forward": {"rev-vdW-DF2_zero_point_change_to_the_top_eV": -0.13, "rev-vdW-DF2_prefactor_over_the_top_at_300_°C_per_s": "7.6e+12", "log10_rate_constant_per_s": {"rev-vdW-DF2": [-3.7, -0.8, 1.3], "r²SCAN+rVV10": [-4.5, -1.5, 0.7], "optB88-vdW": [-3.7, -0.7, 1.3], "RPBE": [-4.0, -1.0, 1.1], "range": [0.8, 0.8, 0.6], "range_without_RPBE": [0.8, 0.8, 0.6]}}, "backward": {"rev-vdW-DF2_zero_point_change_to_the_top_eV": -0.14, "rev-vdW-DF2_prefactor_over_the_top_at_300_°C_per_s": "2.2e+12", "log10_rate_constant_per_s": {"rev-vdW-DF2": [0.2, 2.4, 3.8], "r²SCAN+rVV10": [-1.2, 1.1, 2.8], "optB88-vdW": [0.2, 2.3, 3.8], "RPBE": [0.3, 2.4, 3.8], "range": [1.5, 1.3, 1.0], "range_without_RPBE": [1.4, 1.3, 1.0]}}}, "in_rev-vdW-DF2": {"apart": {"cyclo[C(CHC)CHCCHCHCH]*": "C to 4 Ru; C to 1 Ru (×5); C to 2 Ru (×2)", "O*": "O to 3 Ru", "cyclo[C(CHC)CCCHCHCH]*": "C to 3 Ru; C to 2 Ru (×3); C to 1 Ru (×4)", "OH*": "O to 3 Ru"}, "along_the_path": {"before": {"eV_against_the_top_on_the_structures_mesh": -1.43, "parting_C5–H6_Å": 1.09, "forming_H6–O14_Å": 3.22, "bonded": "C to 4 Ru; C to 1 Ru (×5); C to 2 Ru (×2); O to 4 Ru"}, "top": {"eV_against_the_top_on_the_structures_mesh": 0.0, "parting_C5–H6_Å": 1.57, "forming_H6–O14_Å": 1.1, "bonded": "C to 4 Ru; C to 1 Ru (×5); C to 2 Ru (×2); O to 2 Ru"}, "after": {"eV_against_the_top_on_the_structures_mesh": -0.06, "parting_C5–H6_Å": 2.09, "forming_H6–O14_Å": 0.99, "bonded": "C to 4 Ru; C to 1 Ru (×5); C to 2 Ru (×2); O to 2 Ru"}}, "at_the_top": {"bonds_to_the_slab_Å": {"C1–Ru(s)": [2.1, 2.12, 2.25, 2.25], "C2–Ru(s)": [2.18], "C4–Ru(s)": [2.44], "C5–Ru(s)": [2.06], "C7–Ru(s)": [2.08, 2.21], "C8–Ru(s)": [2.23, 2.49], "C10–Ru(s)": [2.23], "C12–Ru(s)": [2.25], "O14–Ru(s)": [2.04, 2.04]}, "own_bonds_Å": {"C1–C2": 1.46, "C2–C4": 1.51, "C4–C5": 1.47, "C5–C7": 1.43, "C7–C8": 1.47, "C8–C10": 1.45, "C4–C12": 1.44, "C10–C12": 1.47}, "bader_charge_e": -1.9, "bader_charges_e": {"C1": -0.56, "C2": -0.1, "C4": -0.04, "C5": -0.29, "C7": -0.26, "C8": -0.17, "C10": -0.11, "C12": -0.12, "O14": -0.96}, "work_function_eV": {"clean": 5.2, "with_it": 4.66}, "d_band_centre_of_the_bonded_atoms_when_clean_eV": -1.38, "largest_move_of_a_slab_atom_Å": 0.16, "wavenumbers_cm-1": "591i 162 180 216 294 305 344 356 376 420 447 455 486 492 515 533 603 644 682 714 756 782 804 862 917 948 952 1063 1088 1107 1143 1187 1228 1235 1269 1340 1365 1420 2803 3021 3047 3060", "structure_Å": "C1 0.00 0.00 0.97; C2 -0.96 0.49 1.95; H3 -0.75 1.23 2.73; C4 -2.20 -0.37 2.00; C5 -3.54 0.15 1.75; H6 -4.18 1.59 1.80; C7 -4.62 -0.74 1.44; C8 -4.49 -2.18 1.70; H9 -5.36 -2.75 2.09; C10 -3.17 -2.70 1.99; H11 -3.09 -3.68 2.46; C12 -2.02 -1.79 2.12; H13 -1.14 -2.17 2.64; O14 -4.59 2.56 1.46; Ru(s) 1.45 1.28 -0.20; Ru(s) 1.37 -1.34 -0.21; Ru(s) -1.21 1.41 0.00; Ru(s) -1.22 -1.46 0.04; Ru(s) -3.50 0.03 -0.31; Ru(s) -6.11 -0.08 0.14; Ru(s) -3.51 -2.81 -0.20; Ru(s) -6.22 -2.76 0.00; Ru(s) -3.53 2.73 -0.27; Ru(s) -6.14 2.66 0.15"}}, "run_times": ["a search for a fragment's poses with the learned potential PET-MAD (69 atoms): 496 s on 16 vCPUs (AMD EPYC).", "a search for a step's saddles with the learned potential PET-MAD (70 atoms): 1,375 s on 16 vCPUs (AMD EPYC).", "rev-vdW-DF2 search for a saddle and its ends in our DFT code, with the learned potential PET-MAD choosing the steps, 2 runs (70 atoms): 416 to 662 s each on 16 vCPUs (AMD EPYC).", "rev-vdW-DF2 relaxation of a slab in our DFT code (56 atoms): 27 s on 16 vCPUs (AMD EPYC).", "rev-vdW-DF2 single point on a slab in our DFT code, with a search for lower electronic states, 3 runs (56 to 70 atoms): 19 to 590 s each on 16 vCPUs (AMD EPYC, Intel Xeon).", "r²SCAN+rVV10 single point on a slab in our DFT code, with a search for lower electronic states, 2 runs (56 to 70 atoms): 107 to 470 s each on 16 vCPUs (AMD EPYC, Intel Xeon).", "optB88-vdW single point on a slab in our DFT code, with a search for lower electronic states, 2 runs (56 to 70 atoms): 42 to 68 s each on 16 vCPUs (AMD EPYC, Intel Xeon).", "RPBE single point on a slab in our DFT code, with a search for lower electronic states, 2 runs (56 to 70 atoms): 29 to 49 s each on 16 vCPUs (AMD EPYC, Intel Xeon).", "searches for saddles and their ends with a learned potential, and not DFT (70 atoms): 19 s on one shared H100.", "rev-vdW-DF2 force constants of an adsorbate by finite differences in our DFT code, 3 runs (70 atoms): 292 to 508 s each on 16 vCPUs (AMD EPYC, Intel Xeon)."]}